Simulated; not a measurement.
{"formula": "Cs2MnCl5", "space_group": "I4mm", "property": "magnetocrystalline anisotropy and orbital moments", "method": {"name": "r²SCAN with spin–orbit coupling, in the projected form, by second variation", "program": "dft", "known_error": "Our tests hardly cover such a crystal, and so don't give its error. r²SCAN has no unique form for spins that can tilt. On 60 random magnets with small cells, in the DFT code but with older PAW data and coarser k-meshes, the spin–orbit part in its multicollinear form, which we trust less, differed from the projected form's by a median of 21%, and had the other sign for 6. In the projected form, second variation came within 10% of self-consistent runs for 56 of the 58 of those that had both."}, "notes": ["The anisotropy is for 0 K, and includes the dipolar energy. We haven't tested the orbital moments against measurements.", "An element's sites are numbered as they come in the structure.", "The remaining notes are on the crystal's structure and ground state.", "In our tests on five chlorides and bromides, the gap in r²SCAN with a U was up to 1.5 eV too narrow.", "r²SCAN+U+rVV10 can choose the wrong magnetic order, or give one to a crystal that really has none."], "caution": "Some of these results are doubtful; see the notes after them.", "values": {"anisotropy_constant_MJ_per_m3": 0.17, "anisotropy_energy_meV_per_magnetic_atom": 0.28, "easy_axis": "c", "direction_is_clear_of_the_known_error": null, "spin_magnetisation_T": 0.18, "orbital_moments_μB": {"spins along c": {"Mn": -0.007, "Cl1": 0.0}, "spins along a": {"Mn": 0.007, "Cl1": 0.003}}}, "structure": {"cell": {"a": 7.249, "c": 9.93}, "sites": [["Cs", "4b", 0, 0.5, 0], ["Mn", "2a", 0, 0, 0.2176], ["Cl", "2a", 0, 0, 0.9787], ["Cl", "8c", 0.2219, 0.2219, 0.254]], "relaxed_in": "r²SCAN+U+rVV10 (U = 1.7 eV on Mn)", "starting_structure": "a calculated one from the Alexandria database"}, "ground_state": {"method": "r²SCAN+U+rVV10", "program": "dft", "energy_above_hull_meV_per_atom": 25, "magnetic_order": "ferromagnetic"}, "notes_on_the_results": {"notes": ["These values may be far off, even in sign, since it is an insulator whose Mn has 4 of one spin's d orbitals, and none of the other's, over 80% full.", "Spin–orbit coupling is added to the collinear state by second variation. In r²SCAN the spin moments within atomic spheres are Mn 3.59, Cl1 0.09 μB. This calculation leaves out the U, so its moments and gap differ from the ground state's. Without spin–orbit coupling, and on a rough k-mesh, the gap is about 0.9 eV.", "The easy axis comes out as c. Spins at right angles to it, along a, cost 0.276 meV per magnetic atom more, so K = 0.169 MJ/m³, to within about 0.002 from the k-points and their smearing. In our tests on insulators semilocal functionals have missed by as much as this K, so which direction is easiest is in some doubt.", "In meV per magnetic atom, the energy along a less that along c is made of +0.269 from spin–orbit coupling in second variation and +0.007 from the dipolar fields between the atoms (without a sample's shape). Half the change in each element's spin–orbit energy is Cs −0.001, Mn +0.380, Cl −0.108. That splits what two elements cause together equally between them, and would add up to the first part if second order were exact.", "Orbital moments are means over a site's atoms, projected on orthogonalised (Löwdin) atomic orbitals, in second variation, and positive where parallel to the atom's spin.", "The anisotropy field 2|K|/M would be 2.38 T and the hardness 2.58, but no field, magnetic hardness or energy product is given as a value where μ₀M is under 0.2 T.", "The dipolar part is summed over the spin density of the run without spin–orbit coupling. It leaves out each atom's field on itself, taking an atom to be all the points that lie nearest to it. With touching spheres as the atoms, it would be +0.015 meV per magnetic atom, in place of +0.007.", "In its projected form, r²SCAN sees the spin density only along the direction that is being tested, so a tilt of the spins away from that direction has no exchange field.", "The finest k-mesh has 600 points, with a smearing of 0.05 eV. The directions are compared by their free energies at that smearing. The PAW data and the cutoff, of 528 eV, are the defaults of the DFT code.", "The remaining notes are on the crystal's structure and ground state.", "Another structure of this formula, one from our own calculations in space group P4/mmm, lies 22 meV per atom below the crystal."]}, "run_times": {"this_property": ["r²SCAN single point (8 atoms, 75 k-points, spin-polarised): 18 s on 4 vCPUs (Intel Xeon).", "NumPy and SciPy, dipolar sum over the spin density: 7 s on 4 vCPUs (Intel Xeon).", "r²SCAN single point with force-theorem magnetic anisotropy, continued from the converged state (8 atoms, 75 k-points, 600-point k-mesh for the non-self-consistent bands, spin-polarised): 1.9 min on 4 vCPUs (Intel Xeon).", "Together these used 9.1 vCPU-minutes."]}}